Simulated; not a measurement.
{"formula": "Ca7SeBr12", "space_group": "R-3", "property": "orbital make-up of the electronic states", "method": {"name": "r²SCAN+rVV10, with Löwdin's projections of the states", "program": "our DFT code", "known_error": "In our tests on 61 crystals, our DFT code and VASP agreed within 0.05 eV on a centre and 1 point on a share nine times in ten, but another choice of orbitals often changes a share by 10 to 60% of itself, and typically moves a centre by 0.1 eV, or by 0.3 for an early metal's d and 0.7 for a metal's p."}, "notes": ["Our DFT code projects the states on free atoms' orbitals, made orthogonal by Löwdin's method, and our own script averages over energy, so counts and shares are approximate.", "A shell's centre is the mean energy of the middle 80% of its filled states, over all its element's atoms, and its marks are the means around their 10% and 90% points. Its count includes its share of the bonds, so a formally empty shell has one too.", "Energies are from the valence-band top, and states are counted down to −17 eV. A shell may have gaps between its marks, so its centre is a mean and needn't be a level. Weight in a distant band can pull a mark far out, and the centre too.", "The shares of the highest filled and the lowest empty state are means over any states that are degenerate with them. Those within 0.3 eV can differ, since a flatter band nearby can outweigh that state.", "The rest of the states lies in shells that aren't named, such as most elements' outer s, or in no orbital, as between the atoms. Most metals' empty p shells aren't projected on, so their neighbours' counts and shares take in part of that weight.", "The empty d shell of Ca is projected on for the shares, and not for the counts.", "The d shell of Ca is wide enough to take in part of the neighbours' states, so its weight in the filled states can be too high.", "These states are calculated without spin–orbit coupling, which would split Br 4p and Se 4p.", "The remaining notes are on the crystal's structure and ground state.", "The gap of a halide in r²SCAN+rVV10 is typically 25 to 35% too narrow, by our tests."], "values": {"filled_shells": {"Se 4p": {"electrons_per_atom": 5.4, "centre_eV": -0.48, "lower_mark_eV": -2.0, "upper_mark_eV": -0.1}, "Br 4p": {"electrons_per_atom": 5.7, "centre_eV": -1.31, "lower_mark_eV": -2.2, "upper_mark_eV": -0.5}}, "shares_within_0.3_eV_of_the_valence_band_top_percent": {"Se 4p": 47, "Br 4p": 45, "Ca 3d": 7, "the rest": 2}, "shares_within_0.3_eV_of_the_conduction_band_bottom_percent": {"Ca 3d": 88, "Br 4p": 4, "the rest": 8}, "shares_of_the_highest_filled_state_percent": {"Br 4p": 50, "Se 4p": 45, "Ca 3d": 3, "the rest": 1}, "shares_of_the_lowest_empty_state_percent": {"Ca 3d": 88, "Br 4p": 4, "the rest": 8}}, "structure": {"cell": {"a": 14.854, "c": 10.212}, "sites": [["Ca", "3a", 0, 0, 0], ["Ca", "18f", 0.0453, 0.1812, 0.3314], ["Se", "3b", 0, 0, 0.5], ["Br", "18f", 0.0284, 0.5864, 0.1606], ["Br", "18f", 0.0452, 0.1731, 0.8308]], "relaxed_in": "r²SCAN+rVV10", "starting_structure": "a calculated one from the Alexandria database"}, "ground_state": {"method": "r²SCAN+rVV10", "program": "our DFT code", "energy_above_hull_meV_per_atom": 20, "magnetic_order": "none"}, "run_times": {"this_property": ["Our DFT code, r²SCAN+rVV10 single point with density of states, 2 runs (20 atoms, 4×4×4 k-mesh, 7×7×7 k-mesh for the density of states): 23 to 68 s each on 16 vCPUs.", "Of these, the runs added for the analysis of the shells (methods run: r²SCAN+rVV10) used 18 vCPU-minutes.", "Of these, the runs added for the analysis of the band edges (methods run: r²SCAN+rVV10) used 6.1 vCPU-minutes.", "A calculation may also rest on runs that weren't added for it."]}}